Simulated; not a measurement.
{"formula": "W2MoSe2S4", "space_group": "P-6m2", "property": "point defect", "of": {"defect": "F on Se's site"}, "method": {"name": "r²SCAN+rVV10 supercell at one k-point, searched from several starting structures in PBEsol, corrected for its size, and set against HSE06's band edges", "program": "VASP 6.6.1, with our DFT code for the band edges and the permittivity, our DFT code for the search for higher spins, and pydefect 0.10.1 for the correction"}, "notes": ["Charges from +1 to −1 were calculated, in a supercell of 81 atoms whose images lie 9.6 Å apart. There, at one mean-value k-point, away from Γ, VASP relaxed eleven defect structures with PBEsol, and then, with r²SCAN+rVV10, the best at each charge that the defect held. A relaxation stops, often at its first step in the second functional, once it is predicted to gain under 4 meV more in the first or 8 meV in the second, and that gain is counted. One that runs out of steps may have up to 50 meV left. The size correction (after Kumagai and Oba) uses a static permittivity of 5.1 to 14.0 by axis.", "F₂ is taken as no richer than at 1000 K and 1 bar, and all else is at 0 K.", "The remaining notes are on the crystal's structure and ground state.", "The gap in r²SCAN+rVV10 is typically 20 to 30% too narrow, by our tests."], "caution": "Some of these results are doubtful; see the notes after them.", "values": {"host_band_gap_eV": 1.48, "stable_charges": [1, 0], "further_charges_may_be_stable": true, "transition_levels": [{"charges": "+1/0", "above_valence_band_eV": 1.05, "below_conduction_band_eV": 0.43}], "formation_energy_with_fermi_level_at_valence_band_top_eV": {"+1": 0.28, "0": 1.33, "-1": 3.03}, "formation_energy_with_fermi_level_in_mid_gap_eV": 1.02, "growth_for_these_energies": {"favours_the_defect": "most", "chemical_potentials_from_elements_at_0_K_eV": {"F": -3.39, "Se": -1.01}, "in_equilibrium_with": ["the phases into which the crystal would decompose, in its place", "elemental W", "solid WS₂ from the Materials Project", "solid MoSe₂ from the Materials Project", "solid MoF₃ from the Materials Project", "solid Mo₃Se₄S₂ from our own calculations"]}, "unpaired_electrons": {"+1": 0, "0": 1}, "capture_of_a_carrier": {"charge_before": 0, "captures": "hole", "zero_phonon_line_eV": 1.05, "relaxation_energy_eV": 0.33, "mean_phonon_energy_meV": 25, "huang_rhys_factor": 13.3, "classical_barrier_to_nonradiative_capture_eV": 0.38, "emission_peak_if_radiative_eV": 0.71, "emission_width_at_300_K_eV": 0.32}}, "structure": {"cell": {"a": 3.21, "c": 19.655}, "sites": [["W", "2g", 0, 0, 0.327], ["Mo", "1c", "1/3", "2/3", 0], ["Se", "2g", 0, 0, 0.086], ["S", "2h", "1/3", "2/3", 0.2481], ["S", "2h", "1/3", "2/3", 0.4058]], "relaxed_in": "r²SCAN+rVV10", "starting_structure": "a calculated one from the Alexandria database"}, "ground_state": {"method": "r²SCAN+rVV10", "program": "our DFT code", "energy_above_hull_meV_per_atom": 20, "magnetic_order": "none"}, "notes_on_the_results": {"notes": ["Aligned by the mean electrostatic potential, HSE06's valence-band top lies 0.23 eV below r²SCAN+rVV10's, and its conduction-band bottom 0.12 eV above r²SCAN+rVV10's, whose gap is 1.13 eV with the supercell's settings. These values leave out spin–orbit coupling, which narrows the ground state's gap by 0.05 eV. Unless it is said below, a deep level stays put while those edges move, so its depth changes by that edge's shift.", "No negative state was found to be stable in the gap (though the crossing (0/−1) lies only 0.22 eV inside the conduction band).", "At a charge of +1, it has 3 Mo at 2.19 Å, where Se had 3 Mo at 2.51 Å, and lies 0.5 Å off the site. At a charge of 0, with one unpaired electron and 70% of the atoms' spin on one Mo, it has 3 Mo at 2.15 to 2.60 Å, where Se had 3 Mo at 2.51 Å, and lies 0.4 Å off the site.", "These energies put the crystal 20 meV per atom above its competing phases of other formulas, which is within the functional's error, so it is taken as level with them, which narrows the chemical potentials' range or fixes them.", "Where a closed shell's last filled and first empty orbitals lay close in energy and were at least partly localised, our DFT code relaxed it in r²SCAN+rVV10 both without spin and as a triplet. For the charge of −1, where they lay 0.19 eV apart, the triplet was then relaxed in VASP too, and there it lies 0.13 eV lower than the closed shell once the spread carriers have moved with the band edges (0.01 eV lower before), and so takes its place. So the spin at −1 is unsure in r²SCAN+rVV10. No state with opposed spins and no net moment was sought.", "At a charge of 0 the defect can capture a hole from the valence-band top, which frees 1.05 eV. The atoms then move, by 2.2 amu^½ Å in mass-weighted distance, and give 0.33 eV to phonons, so the emission peaks at 0.71 eV. By the forces that set off that motion, the phonons' mean energy is 25 meV, and so the Huang–Rhys factor is 13. That makes the band 0.22 eV wide at half its height in the cold, and 0.32 eV at 300 K. The two states' parabolas cross 0.38 eV up, which is the classical barrier to capture without light. Any error in HSE06's gap passes into these energies. Stiff modes rule the phonons' mean energy, so the Huang–Rhys factor is a lower bound. In our tests in GaN, this method's emission peaks were 0.15 to 0.9 eV too low.", "At a charge of −1 the extra electrons spread widely from each of the search's usual starting structures that settled in PBEsol, whose conduction band lies too low. A DX centre isn't ruled out.", "At a charge of −1, where it isn't stable, the last carriers may be the band's own, which only so small a cell holds near the defect. Only the nearest neighbours are listed, so longer bonds may be left out."], "on_the_method": {"known_error": "Twenty donors' levels were 0.15 eV from measured ones on average, but the seven deeper than 0.1 eV were 0.4 off and the worst 1.4; formation energies were 0.5 eV off for Schottky and Frenkel pairs, nearly all in halides, and a like calculation of neutral oxygen vacancies was 0.8 eV off."}}, "run_times": {"this_property": ["Our DFT code, r²SCAN single point, 2 runs (9 atoms): 16 s (98 k-points) and 18 s (288 k-points) on 4 vCPUs (AMD EPYC).", "Our DFT code, r²SCAN single point with band energies, 3 runs (9 atoms, 98 k-points): from 13 s (bands at 28 k-points) to 22 s (bands at 67 k-points) on 4 vCPUs (AMD EPYC), summing to 48 s.", "Our DFT code, HSE06 single point with band energies (9 atoms, 162 k-points, bands at 1 k-point): 62 s on 16 vCPUs (Intel Xeon).", "Our DFT code, r²SCAN single point with band energies (9 atoms, 162 k-points, bands at 4 k-points): 8 s on 4 vCPUs (Intel Xeon).", "Our DFT code, r²SCAN DFPT Γ-point phonons, permittivity and Born charges with their ground state (9 atoms, 200 k-points, further k-points of its own for the field's response): 52 s on 16 vCPUs (Intel Xeon).", "pydefect, finite-size charge corrections, 14 runs: 2 to 4 s each on 4 vCPUs, summing to 38 s.", "Our DFT code, r²SCAN+rVV10 relaxation of a supercell's atoms, to compare its spins (81 atoms, 1 k-point, 2 steps): 5.6 min on 4 vCPUs (Intel Xeon).", "Our DFT code, r²SCAN+rVV10 relaxation of a supercell's atoms, to compare its spins (81 atoms, 1 k-point, spin-polarised, 4 steps): 5.4 min on 16 vCPUs (Intel Xeon).", "Its runs, timed or not, include those on the perfect crystal, and any on an element, but not those behind its hull of competing phases."]}}